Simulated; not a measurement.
{"formula": "AgAu8Ge2", "space_group": "C2/m", "property": "relaxed structure and formation energy", "method": {"name": "r²SCAN", "program": "dft", "known_error": "On alloys and other crystals with few anions or none in our tests, it missed measured formation enthalpies by 0.05 eV per atom and volumes by 1.5% on average. Its competing phases and elements may have used any of our builds. Put on one zero, their energies agreed within 0.13 meV per atom in nine of ten, but about one magnetic run in fifty ended in another state."}, "notes": ["The values with spin–orbit coupling rest on a further run, with no atom moved. All the others leave it out.", "The hull is built from a list of measured and predicted phases of these elements, in the same method. Most of those were relaxed by a learned potential and then loosely by DFT, which in a few left the potential's cell as it was.", "In our tests the cohesive energies of 22 transition metals missed by 0.4 eV per atom on average, and a compound carries its elements' errors in proportion.", "The states at the Fermi level are averaged over about 0.1 eV.", "A label such as Au1 counts that element's sites, in the structure's order.", "The formation energy is relative to fcc Ag, fcc Au and diamond Ge.", "Our list of phases has no other structure of this formula, so none was compared."], "structure": {"cell": {"a": 16.364, "b": 4.13, "c": 6.34, "beta": 110.31}, "sites": [["Ag", "2a", 0, 0, 0], ["Au", "4i", 0.0931, 0, 0.4815], ["Au", "4i", 0.1811, 0, 0.9722], ["Au", "4i", 0.3692, 0, 0.7886], ["Au", "4i", 0.4565, 0, 0.2602], ["Ge", "4i", 0.3044, 0, 0.3467]], "relaxed_in": "r²SCAN", "before_relaxation": {"source": "a calculated one from the Alexandria database", "space_group": "C2/m", "cell": {"a": 15.16, "b": 4.207, "c": 6.553, "beta": 106.27}, "sites": [["Ag", "2a", 0, 0, 0], ["Au", "4i", 0.0933, 0, 0.4529], ["Au", "4i", 0.1807, 0, 0.9141], ["Au", "4i", 0.3599, 0, 0.8076], ["Au", "4i", 0.4568, 0, 0.2698], ["Ge", "4i", 0.2828, 0, 0.3484]]}}, "values": {"formation_energy_eV_per_atom": 0.073, "energy_above_hull_meV_per_atom": 96, "cohesive_energy_eV_per_atom": 3.38, "band_gap_eV": 0.0, "states_at_fermi_level_per_eV_per_atom": 0.3, "unenhanced_sommerfeld_coefficient_mJ_per_K2_per_mol_of_atoms": 0.71, "density_g_per_cm3": 15.12, "volume_Å3_per_atom": 18.26, "magnetic_order": "none", "formation_energy_with_spin_orbit_eV_per_atom": 0.074, "band_gap_with_spin_orbit_eV": 0.0, "states_at_fermi_level_with_spin_orbit_per_eV_per_atom": 0.31, "dimensions_of_bonding": 3, "is_polar": false, "nearest_neighbours_Å": {"Au–Ge": 2.53, "Ag–Au": 2.88}, "neighbours": {"Ag": "12 Au at 2.88 to 3.03 Å [cuboctahedron]", "Au1": "2 Ge at 2.64 Å, 8 Au at 2.88 to 3.14 Å and 1 Ag at 2.90 Å", "Au2": "3 Ge (1 at 2.53 and 2 at 2.96 Å), 7 Au at 2.85 to 3.03 Å and 1 Ag at 3.03 Å", "Au3": "3 Ge (1 at 2.63 and 2 at 3.37 Å), 6 Au at 2.83 to 2.97 Å and 2 Ag at 2.94 Å", "Au4": "1 Ge at 2.73 Å, 9 Au at 2.83 to 3.03 Å and 2 Ag at 2.88 Å [cuboctahedron]", "Ge": "9 Au (7 at 2.53 to 2.96 and 2 at 3.37 Å)"}, "shortest_distances_of_other_pairs_Å": {"Ge–Ge": 3.69}, "lowest_mixture_of_other_formulas": [{"formula": "AgAu8", "space_group": "I4/mmm", "share_of_atoms": 0.818, "formation_energy_eV_per_atom": -0.028, "structure_is_from": "Alexandria"}, {"formula": "Ge", "share_of_atoms": 0.182}], "energy_above_that_mixture_meV_per_atom": 96}, "notes_on_the_results": {"notes": ["DFT reaches this structure both by itself and after a learned potential has taken the relaxation's first steps. No distortion of lower symmetry was looked for, except any that an order of spins or orbitals brings, so the crystal may be unstable against one.", "No lower state came from starting with parallel spins."]}, "run_times": {"relaxation_and_ground_state": ["The learned potential PET-MAD, first guess at the structure, which DFT may not use (11 atoms): 13 s on 4 vCPUs (AMD EPYC).", "r²SCAN single point, 3 runs (11 atoms): from 14 s (200 k-points, light settings) to 17 s (48 k-points, spin-polarised) on 4 vCPUs (Intel Xeon), summing to 47 s.", "r²SCAN single point, 3 runs (11 atoms): from 7 s (200 k-points, spin-polarised, light settings) to 16 s (480 k-points) on 16 vCPUs, summing to 32 s.", "r²SCAN relaxation, 3 runs (11 atoms): from 13 s (80 k-points, 10 steps) to 32 s (480 k-points, 7 steps) on 16 vCPUs (AMD EPYC), summing to 62 s.", "r²SCAN single point with band energies (11 atoms, 240 k-points, bands at 314 k-points): 19 s on 16 vCPUs (AMD EPYC).", "r²SCAN single point with density of states (11 atoms, 135 k-points, 1,080-point k-mesh for the density of states): 11 s on 16 vCPUs (AMD EPYC).", "r²SCAN+SOC single point with density of states (11 atoms, 135 k-points, 1,080-point k-mesh for the density of states): 55 s on 16 vCPUs (AMD EPYC).", "Together these used 52 vCPU-minutes."]}}